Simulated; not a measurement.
{"formula": "Ag3SF6", "space_group": "Cmc2_1", "property": "a calculation that gave no result", "of": {"calculation": "the study of a defect", "settings": {"put": "vacancy", "on": "F", "light": true}}, "method": {"name": "the study of a defect, for the crystal as relaxed in r²SCAN+rVV10", "program": "dft"}, "notes": ["The remaining notes are on the crystal's structure and ground state.", "r²SCAN+rVV10 puts Cu's and Ag's filled d levels too high, so such a compound's gap is typically 1 to 2 eV too narrow, and can close."], "structure": {"cell": {"a": 8.287, "b": 16.751, "c": 4.164}, "sites": [["Ag", "4a", 0, 0.0611, 0], ["Ag", "8b", 0.2245, 0.0601, 0.4992], ["S", "4a", 0, 0.3066, 0.6882], ["F", "4a", 0, 0.2176, 0.5127], ["F", "4a", 0, 0.4003, 0.9349], ["F", "8b", 0.1384, 0.2782, 0.9155], ["F", "8b", 0.2466, 0.3752, 0.488]], "relaxed_in": "r²SCAN+rVV10", "starting_structure": "a calculated one from the Alexandria database"}, "ground_state": {"method": "r²SCAN+rVV10", "program": "dft", "energy_above_hull_meV_per_atom": 135, "magnetic_order": "none"}, "notes_on_the_results": {"notes": ["The crystal has no gap in HSE06, so its defects have no levels."]}, "run_times": {"this_calculation": ["r²SCAN single point (20 atoms, 32 k-points): 12 s on 4 vCPUs (AMD EPYC).", "r²SCAN single point (20 atoms, 288 k-points): 19 s on 16 vCPUs (AMD EPYC).", "r²SCAN single point with band energies, 3 runs (20 atoms, 168 k-points): from 28 s (bands at 24 k-points) to 49 s (bands at 453 k-points) on 16 vCPUs, summing to 1.8 min.", "HSE06 single point with band energies (20 atoms, 60 k-points, bands at 5 k-points): 3.6 min on 16 vCPUs (AMD EPYC).", "HSE06 single point (20 atoms, 60 k-points): 2.4 min on 16 vCPUs (AMD EPYC).", "Together these used 2.2 vCPU-hours."]}}